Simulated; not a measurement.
{"formula": "LaAcNi2Sb2", "space_group": "P-3m1", "property": "Bader charges", "method": {"name": "r²SCAN, with Bader's analysis of the density", "program": "our DFT code", "known_error": "In our tests on over 100 crystals, our DFT code's and VASP's mean charges of an element differed by 0.01 e in the median, and by about 0.3 e at most, in perchlorates, where our DFT code's match a calculation with all the electrons."}, "notes": ["A Bader charge is not an oxidation state: in a salt it's usually smaller, and in an alloy it also counts how the atoms share the space.", "Our own script averages the atoms' charges, and gives any maximum of the density on a bond between two like atoms of a non-metal or metalloid to those atoms.", "Electrons between the atoms, as in an electride, count as an atom's unless the density has a maximum there.", "The values leave out spin–orbit coupling."], "structure": {"cell": {"a": 4.431, "c": 8.731}, "sites": [["La", "1a", 0, 0, 0], ["Ac", "1b", 0, 0, 0.5], ["Ni", "2d", "1/3", "2/3", 0.2439], ["Sb", "2d", "1/3", "2/3", 0.7599]], "relaxed_in": "r²SCAN", "starting_structure": "a calculated one from the Alexandria database"}, "values": {"mean_charges_e": {"La": 1.54, "Ac": 1.68, "Ni": -0.56, "Sb": -1.05}, "mean_basin_volumes_Å3": {"La": 22.8, "Ac": 26.2, "Ni": 18.9, "Sb": 30.8}}, "ground_state": {"method": "r²SCAN", "program": "our DFT code", "energy_above_hull_meV_per_atom": 78, "magnetic_order": "none"}, "run_times": {"this_property": ["Our DFT code, r²SCAN single point with Bader charges (6 atoms, 726 k-points): 38 s on 4 vCPUs (Intel Xeon)."]}}